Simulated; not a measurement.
{"title": "Selective deposition: H₂ [hydrogen] on what Mo(C₆H₆)₂ [bis(benzene)molybdenum] leaves on methylated amorphous SiO₂ (a model of SiOCH), with 2.8 Si–CH₃ and 1.4 OH per nm²", "notation": "A star marks what is bound to the surface. ·H marks a molecule or ligand that has taken up a hydrogen. C₆H₆ is benzene. ·H₂ marks one that has taken up two. Where an atom is called the face's, it may be the fragment's.", "series": [{"series": "Selective deposition: H₂ [hydrogen] on what Mo(C₆H₆)₂ [bis(benzene)molybdenum] leaves on each surface", "what_changes": "the surface"}, {"series": "Selective deposition: H₂ [hydrogen] on what each precursor leaves on methylated amorphous SiO₂ (a model of SiOCH), with 2.8 Si–CH₃ and 1.4 OH per nm²", "what_changes": "the precursor"}, {"series": "Selective deposition: each co-reactant on what Mo(C₆H₆)₂ [bis(benzene)molybdenum] leaves on methylated amorphous SiO₂ (a model of SiOCH), with 2.8 Si–CH₃ and 1.4 OH per nm²", "what_changes": "the co-reactant"}], "method": {"slab": "The slab was cut from a glass that the learned potential PET-MAD-S 1.6 quenched from the melt, and that r²SCAN+rVV10 relaxed to zero stress. Its lower part is held, and the cut bonds there are capped with H or OH. That potential chose which silanols to condense, and CH₃ then took the place of four of the six OH that were left. One OH lies in the open, and the other is sheltered, on a Si that also bears a CH₃. r²SCAN+rVV10 relaxed that, and found none of a learned potential's annealed forms lower. It carries the product of the fastest first reaction that was found, O–H* + Mo(C₆H₆)₂ → O–Mo(C₆H₆)(C₆H₆·H)*. For this record DFT relaxed all but the 34 held atoms of the slab's 134 (MoSi₂₉C₁₆H₃₂O₅₆), in a periodic cell of 12.05 by 12.04 Å at 91° (1.45 nm²) that is 30 Å high.", "dft": "Plane-wave PAW DFT, with a cutoff of 540 eV (around which the plane waves fade out), the Γ point alone, Gaussian smearing of 0.01 eV and a dipole correction. Each gas is one molecule in a box, at the same cutoff. Structures were converged on r²SCAN+rVV10's own forces, to 0.03 eV/Å unless a doubt says otherwise, by our optimiser, in which a learned potential only chooses the next point. Each energy is then a single point with a search for lower electronic states, magnetic ones included. The values in HSE06-D3(BJ), optB88-vdW, rev-vdW-DF2 and ωB97M-V are such single points on r²SCAN+rVV10's structures, and not those methods' own minima or saddles.", "search_for_poses": "The bound state is the lowest unreacted one that the searches for reactions met, so only places near the reacting sites were tried.", "search_for_reactions": "The sorts of reaction were chosen by rule, from the molecule's groups and the face's sites. Each was searched with the potential PET-MAD (PET-MAD-S 1.6, learned from r²SCAN without spin), with D3(BJ) added, from many docked starts at a few sites of each kind, by climbing from half-made bonds and by driving them. A second search with a learned potential proposed further paths. DFT followed the likeliest paths of the likeliest sorts, going by their tops and by how firmly their products are held. A product is its own path's, and a lower one may lie at another site. A saddle has a negative curvature in DFT, and was followed down on both sides. No barrier was searched for between the gas, the bound state and a path's own start. A lower path, or another reaction altogether, may exist.", "warnings": "The optimiser's points go through the program's interface for dynamics, which can warn of a trajectory's energy whenever the search jumps to an unrelated structure. A real change of electronic state at a given structure shows against its single point, and is then listed as a doubt.", "states": "All of these are r²SCAN+rVV10's, unless a key names another method. An atom's number is its place in the cell, and a bonded neighbour is any atom within about 1.3 times the sum of the covalent radii, which at a saddle can be a mere contact. Energies count from the surface before the step, with any arriving gas far away. An imaginary wavenumber is from DFT's curvature along a direction that the optimiser's model gave, so its size is a lower limit. A slab's gap and edges are those of the whole thin slab at its k-points, surface states and underside included, so they aren't the material's own. Where a molecule has no bound empty level, its LUMO is a state of its box. The dipole is the whole cell's, and is positive where its positive end is on top. Lists of vibrations hold the other atoms still, and so can give a smaller imaginary one. Positions are those of the molecule and the atoms that hold it, with the vacuum along +z."}, "known_errors": ["This method's transition states missed our check against measurements: r²SCAN+rVV10 put 18 of 19, mostly of small molecules on silicon and metals, lower against the gas than experiments do, and was off by 0.38 eV on average (76% of their mean size, or 3.7 decades in a rate at 250 °C), and rev-vdW-DF2 by 0.30 eV (59%). A second check judged r²SCAN+rVV10's mean errors by pass marks that we fixed beforehand. Its measurements are mostly of small molecules, and its desorptions mostly of weakly bound ones, near 200 K. The 55 free-energy barriers to desorption from metals were 22% off, mostly too high, which passes, but is no better than guessing one value for all (rev-vdW-DF2 was 30% off, mostly too low, and misses). Without Au and Ag r²SCAN+rVV10's error is 32%, which would miss. The 31 on bare oxides and graphite were 18% off, which passes (rev-vdW-DF2 was 29% off, and misses). The 20 prefactors of desorption were 1.5 decades off, mostly too high, which only just passes, but is no better than guessing one value for all. The 16 free-energy barriers to a first reaction on metals were 26% off, mostly too low, which misses (rev-vdW-DF2 was 26% off, mostly too low, and misses). The 14 free-energy barriers to a layer's decomposition on metals were 51% off, mostly too high, which misses, and is no better than guessing one value for all (rev-vdW-DF2 was 50% off, and misses). The worst was four times too high, in a perfect layer that left its fragments no free site, and 3 more layers gave no value. The 10 chances that a precursor reacts at a collision were 4.2 decades off, too high in 8, which misses, and is no better than guessing one value for all (rev-vdW-DF2 was 4.0 decades off, too high in 8, and misses). About half of those references are our estimates from the dose that saturates a face, whereas the calculation is for its best site. The 12 chances that H₂ or CH₄ reacts at a collision with a metal were 1.6 decades off, too high in 12, which passes (rev-vdW-DF2 was 1.0 decades off, too high in 10, and passes). The 43 full layers' densities were 27% off, which misses. On metals the outcome was right for 42 of 43 molecules that react on heating, and 18 of 27 that leave whole, which misses. Another 5 of its slowest cases hadn't ended. No rate was checked for a precursor of Mo, Ru or Hf, on a native oxide, or for any precursor on a layer.", "In r²SCAN+rVV10, 39 bound states moved by 0.02 eV on average (1% of the binding), and by 0.2 eV at most. The tops of 34 fastest reactions moved by 0.11 eV (11% of the barrier): four were lower by 0.1 to 0.5 eV, and three were higher, the worst by 0.8 and 1.2 eV. Once a slower reaction's top fell by 0.5 eV, which made it the fastest. Both searches share their potentials and their rules for sites, so they can miss the same path.", "Outside the rates, energies are electronic ones, extrapolated to no smearing, with no zero-point, thermal or entropy terms and no spin–orbit coupling. They hold for this slab and coverage, and the slab's size wasn't varied for this case.", "The face is one ideal slab, without steps, defects or impurities other than any that its description names, and it carries one such molecule in each cell.", "These are calculated steps on ideal slabs, and no forecast of whether or where a film grows, even where the methods agree. A rule that we built on such steps called 22 of 50 published cases of selective deposition rightly (44%), where always saying “no selectivity” gets 25.", "The SiOCH slab may not be in its lowest form. "], "doubts": ["This is one patch of 1.5 nm² of one glass, whose sites differ from each other and from other patches'. It has strained small rings, and hollows about 5 Å deep. Its methyls are all on top, where a real low-k film also has them inside, and often pores."], "binding": {"value": {"quantity": "adsorption energy, which is negative where it binds. With its sign turned it's the barrier to desorption, if none lies in the way of adsorption", "eV": {"r²SCAN+rVV10": -0.06, "HSE06-D3(BJ)": -0.08, "optB88-vdW": -0.09, "rev-vdW-DF2": -0.07, "ωB97M-V": -0.08}, "agreement": "The slab's 5 methods with dispersion agree on the sign, and span 0.03 eV, about a value near zero."}, "held_by": "no bond or hydrogen bond, going by distances", "shortest_distances_Å": {"its H to the face's H": 2.39}, "states": {"the surface alone": {"bonded_neighbours_Å": {"H117": "C111 1.08", "H131": "C125 1.08"}, "bader_charges_e": {"H117": 0.02, "H131": 0.05}, "gap_eV": {"r²SCAN+rVV10": 2.38, "HSE06-D3(BJ)": 3.17}, "band_edges_from_the_vacuum_eV": {"r²SCAN+rVV10": {"highest_filled": -3.81, "lowest_empty": -1.43}, "HSE06-D3(BJ)": {"highest_filled": -4.27, "lowest_empty": -1.09}}, "dipole_e_Å": 0.45}, "the free molecule": {"bonded_neighbours_Å": {"H135": "H136 0.74", "H136": "H135 0.74"}, "bader_charges_e": {"H135": 0.0, "H136": 0.0}, "homo_lumo_gap_eV": {"r²SCAN+rVV10": 10.91, "HSE06-D3(BJ)": 11.49}}, "the bound molecule": {"bonded_neighbours_Å": {"H117": "C111 1.08", "H131": "C125 1.08", "H135": "H136 0.74", "H136": "H135 0.74"}, "bader_charges_e": {"H117": 0.02, "H131": 0.05, "H135": -0.02, "H136": 0.02, "sum over the atoms from the gas": 0.0}, "gap_eV": {"r²SCAN+rVV10": 2.4, "HSE06-D3(BJ)": 3.19}, "dipole_e_Å": 0.45}}, "vibrations": {"method": "r²SCAN+rVV10, harmonic, with imaginary wavenumbers written as negative", "moving_atoms": "H2", "zero_point_energy_less_the_reactants_eV": 0.05, "wavenumbers_per_cm": [4367, 303, 232, 159, 138, -21]}, "positions_Å": "C111 10.11 0.10 18.56; H117 9.50 0.98 18.69; C125 13.19 2.41 17.74; H131 12.69 3.35 17.90; H135 10.08 3.69 19.14; H136 10.40 3.20 18.69"}, "reactions": [{"sort": "displacement of the fragment's C₆H₆", "equation": "Mo(C₆H₆)(C₆H₆·H)* + H₂ → Mo(C₆H₆·H)(H₂)* + C₆H₆, with the co-reactant's H–H bond parted", "reacting_bonds": {"where_the_path's_search_began": "at the grafted Mo", "bonds_to_form": ["Mo110–H136"], "bonds_to_break": ["Mo110–C123", "Mo110–C124", "Mo110–C125", "Mo110–C126", "Mo110–C127", "Mo110–C128"], "pairs_that_the_search_drew_together": ["Mo110–H135"], "bonds_free_to_break_or_stay": ["H135–H136"]}, "outcome": "One saddle was found on the path. After that the atoms had to be dragged into the product's bonding, and fell out of it when they were let go, so the path's end is no minimum. The product has a lower form, which DFT relaxed from another start, and the way to it wasn't calculated.", "values": [{"quantity": "barrier, from the bound molecule to the highest saddle", "eV": {"r²SCAN+rVV10": 0.78, "HSE06-D3(BJ)": 0.83, "optB88-vdW": 0.78, "ωB97M-V": 0.92}}, {"quantity": "energy of the highest saddle, from the reactants apart", "eV": {"r²SCAN+rVV10": 0.72, "HSE06-D3(BJ)": 0.75, "optB88-vdW": 0.69, "rev-vdW-DF2": 0.73, "ωB97M-V": 0.84}, "agreement": "The slab's 5 methods with dispersion agree on the sign, and span 0.15 eV, or 21% of r²SCAN+rVV10's value."}, {"quantity": "reaction energy with the by-product in the gas, from the reactants apart", "eV": {"r²SCAN+rVV10": 0.62, "HSE06-D3(BJ)": 0.63, "optB88-vdW": 0.67, "rev-vdW-DF2": 0.59, "ωB97M-V": 0.81}, "agreement": "The slab's 5 methods with dispersion agree on the sign, and span 0.22 eV, or 35% of r²SCAN+rVV10's value."}, {"quantity": "the same, with the product in its settled form", "eV": {"r²SCAN+rVV10": 0.43, "HSE06-D3(BJ)": 0.42, "optB88-vdW": 0.46, "rev-vdW-DF2": 0.42, "ωB97M-V": 0.58}, "agreement": "The slab's 5 methods with dispersion agree on the sign, and span 0.16 eV, or 37% of r²SCAN+rVV10's value."}], "notes": ["Where two minima follow each other on the path, the saddle between them wasn't located. They can differ in conformation or in bonding."], "states": [{"state": "the path's start", "is": "a minimum", "energy_eV": -0.06, "lengths_Å": {"Mo110–H136": 6.03, "Mo110–C123": 2.29, "Mo110–C124": 2.32, "Mo110–C125": 2.27, "Mo110–C126": 2.23, "Mo110–C127": 2.32, "Mo110–C128": 2.26, "Mo110–H135": 5.69, "H135–H136": 0.74}, "bonded_neighbours_Å": {"Mo110": "O106 2.09, 11 C at 2.23 to 2.52", "C123": "H129 1.08, C124 1.41, C128 1.42, Mo110 2.29", "C124": "H130 1.08, C125 1.41, C123 1.41, Mo110 2.32", "C125": "H131 1.08, C124 1.41, C126 1.43, Mo110 2.27", "C126": "H132 1.08, C127 1.42, C125 1.43, Mo110 2.23", "C127": "H133 1.08, C128 1.42, C126 1.42, Mo110 2.32", "C128": "H134 1.08, C127 1.42, C123 1.42, Mo110 2.26", "H135": "H136 0.74", "H136": "H135 0.74"}, "bader_charges_e": {"Mo110": 1.45, "C123": -0.12, "C124": -0.08, "C125": -0.13, "C126": -0.13, "C127": -0.1, "C128": -0.12, "H135": 0.02, "H136": -0.02, "sum over the atoms from the gas": 0.0}, "gap_eV": {"r²SCAN+rVV10": 2.38, "HSE06-D3(BJ)": 3.18}, "dipole_e_Å": 0.44}, {"state": "intermediate 1", "is": "a minimum", "energy_eV": 0.07, "lengths_Å": {"Mo110–H136": 3.55, "Mo110–C123": 2.31, "Mo110–C124": 2.28, "Mo110–C125": 2.26, "Mo110–C126": 2.31, "Mo110–C127": 2.23, "Mo110–C128": 2.28, "Mo110–H135": 4.24, "H135–H136": 0.75}}, {"state": "the saddle", "is": "a saddle", "energy_eV": 0.72, "lengths_Å": {"Mo110–H136": 2.49, "Mo110–C123": 3.04, "Mo110–C124": 2.42, "Mo110–C125": 2.32, "Mo110–C126": 2.28, "Mo110–C127": 2.34, "Mo110–C128": 3.01, "Mo110–H135": 2.44, "H135–H136": 0.75}, "angles_deg": {"C123–Mo110–H136": 64, "C124–Mo110–H136": 86, "C125–Mo110–H136": 117, "C126–Mo110–H136": 115, "C127–Mo110–H136": 82, "C128–Mo110–H136": 62, "H135–H136–Mo110": 77}, "imaginary_wavenumber_per_cm": 79, "bonded_neighbours_Å": {"Mo110": "O106 2.05, 9 C at 2.22 to 2.42", "C123": "H129 1.08, C128 1.35, C124 1.45", "C124": "H130 1.08, C125 1.41, C123 1.45, Mo110 2.42", "C125": "H131 1.08, C126 1.41, C124 1.41, Mo110 2.32", "C126": "H132 1.08, C125 1.41, C127 1.43, Mo110 2.28", "C127": "H133 1.08, C126 1.43, C128 1.45, Mo110 2.34", "C128": "H134 1.08, C123 1.35, C127 1.45", "H135": "H136 0.75", "H136": "H135 0.75"}, "bader_charges_e": {"Mo110": 1.53, "C123": -0.03, "C124": -0.12, "C125": -0.11, "C126": -0.12, "C127": -0.16, "C128": -0.03, "H135": 0.0, "H136": 0.0}, "gap_eV": {"r²SCAN+rVV10": 2.37, "HSE06-D3(BJ)": 3.25}, "dipole_e_Å": 0.36}, {"state": "intermediate 2", "is": "a minimum", "energy_eV": 0.5, "lengths_Å": {"Mo110–H136": 1.87, "Mo110–C123": 3.22, "Mo110–C124": 2.45, "Mo110–C125": 2.28, "Mo110–C126": 2.26, "Mo110–C127": 2.38, "Mo110–C128": 3.19, "Mo110–H135": 1.89, "H135–H136": 0.81}}, {"state": "the path's end", "is": "no minimum, but the point to which the atoms were dragged", "energy_eV": 0.61, "lengths_Å": {"Mo110–H136": 1.8, "Mo110–C123": 3.95, "Mo110–C124": 3.69, "Mo110–C125": 3.11, "Mo110–C126": 2.72, "Mo110–C127": 3.0, "Mo110–C128": 3.65, "Mo110–H135": 1.83, "H135–H136": 0.87}}, {"state": "the surface after the step", "is": "a minimum", "lengths_Å": {"Mo110–H136": 1.67, "Mo110–H135": 1.67, "H135–H136": 2.18}, "bonded_neighbours_Å": {"Mo110": "H136 1.67, H135 1.67, O106 1.89, C111 2.18, C112 2.24, C115 2.24, C114 2.34, C113 2.37", "H135": "Mo110 1.67", "H136": "Mo110 1.67"}, "bader_charges_e": {"Mo110": 1.59, "H135": -0.28, "H136": -0.25}, "gap_eV": {"r²SCAN+rVV10": 2.52, "HSE06-D3(BJ)": 3.54}, "band_edges_from_the_vacuum_eV": {"r²SCAN+rVV10": {"highest_filled": -4.9, "lowest_empty": -2.38}, "HSE06-D3(BJ)": {"highest_filled": -5.42, "lowest_empty": -1.89}}, "dipole_e_Å": 0.14}, {"state": "the leaving gas", "is": "a molecule of C₆H₆", "bonded_neighbours_Å": {"C123": "H129 1.08, C124 1.39, C128 1.39", "C124": "H130 1.08, C123 1.39, C125 1.39", "C125": "H131 1.08, C126 1.39, C124 1.39", "C126": "H132 1.08, C125 1.39, C127 1.39", "C127": "H133 1.08, C128 1.39, C126 1.39", "C128": "H134 1.08, C127 1.39, C123 1.39"}, "bader_charges_e": {"C123": -0.01, "C124": -0.01, "C125": -0.01, "C126": -0.01, "C127": -0.01, "C128": -0.01}, "homo_lumo_gap_eV": {"r²SCAN+rVV10": 5.53, "HSE06-D3(BJ)": 6.27}}, {"state": "the settled product", "bonded_neighbours_Å": {"Mo110": "H135 1.67, H136 1.67, O106 1.88, C111 2.19, C112 2.23, C115 2.26, C114 2.33, C113 2.35", "H135": "Mo110 1.67", "H136": "Mo110 1.67"}, "bader_charges_e": {"Mo110": 1.59, "H135": -0.27, "H136": -0.27}, "gap_eV": {"r²SCAN+rVV10": 2.51, "HSE06-D3(BJ)": 3.54}, "dipole_e_Å": 0.14}], "vibrations_at_its_top": {"method": "r²SCAN+rVV10, harmonic, with imaginary wavenumbers written as negative", "moving_atoms": "C6H8", "zero_point_energy_less_the_reactants_eV": 0.08, "wavenumbers_per_cm": [4297, 3197, 3193, 3185, 3178, 3174, 3156, 1611, 1477, 1468, 1418, 1366, 1342, 1154, 1151, 1139, 1056, 1016, 990, 969, 950, 938, 918, 870, 821, 744, 653, 638, 586, 579, 552, 463, 409, 361, 273, 269, 223, 209, 135, 97, 87, -91]}, "positions_Å": {"the saddle": "Mo110 12.03 0.40 17.65; C123 14.66 1.14 16.33; C124 13.50 1.98 16.57; C125 13.16 2.41 17.87; C126 13.55 1.54 18.90; C127 14.20 0.33 18.52; C128 15.02 0.30 17.31; H129 15.17 1.19 15.38; H130 13.05 2.49 15.72; H131 12.61 3.32 18.06; H132 13.37 1.79 19.94; H133 14.44 -0.38 19.30; H134 15.85 -0.39 17.22; H135 12.41 -1.02 15.70; H136 12.99 -1.28 16.08", "the surface after the step": "Mo110 11.71 -0.35 17.21; H135 13.36 -0.08 17.33; H136 12.25 -1.54 16.17"}}, {"sort": "transfer of its hydrogen to the fragment's C₆H₆·H", "equation": "Mo(C₆H₆)(C₆H₆·H)* + H₂ → MoH(C₆H₆)* + C₆H₆·H₂", "reacting_bonds": {"where_the_path's_search_began": "with its hydrogen going to a CH bonded to two C and one Mo", "bonds_to_form": ["H136–C115", "Mo110–H135"], "bonds_to_break": ["H135–H136"], "bonds_free_to_break_or_stay": ["Mo110–C115"]}, "outcome": "Two saddles were found on the path. The product has a lower form, which a learned potential found and DFT relaxed, and the way to it wasn't calculated.", "doubts": ["Some of these results are doubtful; see the notes after them."], "values": [{"quantity": "barrier, from the bound molecule to the highest saddle", "eV": {"HSE06-D3(BJ)": 0.89, "optB88-vdW": 0.97, "rev-vdW-DF2": 0.88, "ωB97M-V": 1.19}}, {"quantity": "energy of the highest saddle, from the reactants apart", "eV": {"HSE06-D3(BJ)": 0.81, "optB88-vdW": 0.88, "rev-vdW-DF2": 0.82, "ωB97M-V": 1.11}}, {"quantity": "reaction energy with all the products on the surface, from the reactants apart", "eV": {"r²SCAN+rVV10": 0.03, "HSE06-D3(BJ)": -0.05, "optB88-vdW": 0.07, "rev-vdW-DF2": 0.06, "ωB97M-V": 0.14}, "agreement": "The slab's 5 methods with dispersion disagree on the sign, and span 0.19 eV."}, {"quantity": "reaction energy with the by-product in the gas, from the reactants apart", "eV": {"r²SCAN+rVV10": 1.12, "HSE06-D3(BJ)": 0.97, "optB88-vdW": 1.14, "rev-vdW-DF2": 1.05, "ωB97M-V": 1.05}, "agreement": "The slab's 5 methods with dispersion agree on the sign, and span 0.17 eV, or 15% of r²SCAN+rVV10's value."}, {"quantity": "the same, with the product in its settled form", "eV": {"r²SCAN+rVV10": 0.99, "optB88-vdW": 1.04, "rev-vdW-DF2": 0.96, "ωB97M-V": 0.91}}, {"quantity": "desorption energy of the by-product, which includes the surface's relaxation afterwards, with no barrier searched for", "eV": {"r²SCAN+rVV10": 1.09, "HSE06-D3(BJ)": 1.02, "optB88-vdW": 1.07, "rev-vdW-DF2": 0.99, "ωB97M-V": 0.91}, "agreement": "The slab's 5 methods with dispersion agree on the sign, and span 0.18 eV, or 17% of r²SCAN+rVV10's value."}], "notes": ["Where two minima follow each other on the path, the saddle between them wasn't located. They can differ in conformation or in bonding."], "states": [{"state": "saddle 2", "is": "a saddle", "lengths_Å": {"H136–C115": 1.56, "Mo110–H135": 1.75, "H135–H136": 1.01, "Mo110–C115": 2.37}, "angles_deg": {"H135–H136–C115": 160, "Mo110–C115–H136": 49, "H136–H135–Mo110": 76, "C115–Mo110–H135": 74}, "imaginary_wavenumber_per_cm": 549, "bonded_neighbours_Å": {"Mo110": "H135 1.75, H136 1.80, O106 2.09, 9 C at 2.19 to 2.37", "C115": "H121 1.08, C114 1.44, C116 1.52, Mo110 2.37", "H135": "Mo110 1.75", "H136": "Mo110 1.80"}, "bader_charges_e": {"Mo110": 1.52, "C115": -0.13, "H135": -0.15, "H136": 0.04}, "gap_eV": {"r²SCAN+rVV10": 2.52, "HSE06-D3(BJ)": 3.31}, "dipole_e_Å": 0.39, "other_bonds_since_the_reactants": "Mo110–C111 and Mo110–C112 parted"}, {"state": "the path's end", "is": "a minimum", "energy_eV": 0.03, "lengths_Å": {"H136–C115": 1.09, "Mo110–H135": 1.67, "H135–H136": 2.17, "Mo110–C115": 3.26}, "bonded_neighbours_Å": {"Mo110": "H135 1.67, O106 1.99, 8 C at 2.19 to 2.39", "C115": "H121 1.09, H136 1.09, C114 1.53, C116 1.53", "H135": "Mo110 1.67", "H136": "C115 1.09"}, "bader_charges_e": {"Mo110": 1.57, "C115": 0.08, "H135": -0.23, "H136": -0.02}, "gap_eV": {"r²SCAN+rVV10": 2.12, "HSE06-D3(BJ)": 3.04}, "dipole_e_Å": 0.16, "other_bonds_since_the_reactants": "Mo110–C111 and Mo110–C112 parted"}, {"state": "the surface after the step", "is": "a minimum", "lengths_Å": {"Mo110–H135": 1.7}, "bonded_neighbours_Å": {"Mo110": "H135 1.70, O106 1.89, C124 2.19, C128 2.20, C125 2.23, C127 2.24, C123 2.27, C126 2.34", "H135": "Mo110 1.70"}, "bader_charges_e": {"Mo110": 1.42, "H135": -0.3}, "gap_eV": {"r²SCAN+rVV10": 1.45, "HSE06-D3(BJ)": 2.43}, "band_edges_from_the_vacuum_eV": {"r²SCAN+rVV10": {"highest_filled": -4.08, "lowest_empty": -2.63}, "HSE06-D3(BJ)": {"highest_filled": -4.51, "lowest_empty": -2.07}}, "dipole_e_Å": -0.14}, {"state": "the settled product", "bonded_neighbours_Å": {"Mo110": "H135 1.71, O106 1.88, C125 2.19, C127 2.20, C124 2.22, C128 2.23, C126 2.28, C123 2.30", "H135": "Mo110 1.71"}, "bader_charges_e": {"Mo110": 1.43, "H135": -0.31}, "gap_eV": {"r²SCAN+rVV10": 1.56, "HSE06-D3(BJ)": 2.53}, "dipole_e_Å": 0.15}], "notes_on_the_results": {"doubts": ["Another proposed path, which might be lower, came to nothing in DFT. The path has a hump, at which no saddle was found."]}}], "other_sorts_that_were_searched": [{"sort": "scission of its H–H bond across the fragment's bond to the face", "equation": "Mo(C₆H₆)(C₆H₆·H)* + H₂ → MoH(C₆H₆)(C₆H₆·H)* + H*, with that H on an atom that held the fragment", "outcome": "The potential ranked it behind those above, so DFT didn't follow it."}], "rates": {"about": "Rates are by transition-state theory, from each named method's energies on r²SCAN+rVV10's structures, with a value for each temperature. The spread is the range of the methods' logarithms. rev-vdW-DF2 and optB88-vdW are close kin, so their agreement shows little. Gases are ideal, with their translation, rigid rotation, symmetry number and spin. Calculated vibrations are r²SCAN+rVV10's harmonic ones, of the whole molecule and of the surface's light atoms that it engages. A small imaginary one counts as real, and any under 50 cm⁻¹ is raised to that. Estimated vibrations come from a rule of ours, which turns a gas's rigid motions into soft vibrations and is fitted to calculated ones, so their prefactors are only typical ones. On 919 calculated states, most of them outside that fit, it misses the free energy's thermal part by 12% on average (about 13-fold in a rate at 280 °C), and by far more with bulky ligands, so it's shifted to match a like calculated state where there is one. Every site is taken to cover 0.2 nm², to match the calculated one, to ignore its neighbours and to trap each molecule that strikes it while it's empty. Desorption follows from that by detailed balance. “At once” marks a constant over kT/h, about 10¹³ s⁻¹, where this theory fails and no spread is given. A reaction's rate is how fast an unreacted site is converted for good, if that were its only reaction. A product can fall back until its by-product leaves, or until a further step uses it up, which is assumed to take a second. Only the time that a site spends unreacted is counted, so a rate can exceed that step's. The rate includes the wait for a molecule, so it can't exceed the collisions, and methods that all reach that limit may still differ on the barrier. Tunnelling, other conformers and a weakly bound molecule's free gliding are left out, so the spread isn't the whole error. These are single steps on an ideal face, and not rates of growth.", "celsius": [150, 250, 350, 450], "gas_pressure_Pa": 10, "log10_collisions_with_a_site_per_second": [5.3, 5.2, 5.2, 5.1], "the_whole_molecule": {"vibrations": "calculated", "entropy_of_adsorption_J_per_mol_K_at_250_C_and_1_bar": -68, "desorption": {"log10_prefactor_per_second_at_250_C": 12.5, "log10_rate_constant_per_second": {"r²SCAN+rVV10": [12.9, 12.8, 12.8, 12.7], "rev-vdW-DF2": [12.8, 12.8, 12.7, 12.7], "optB88-vdW": [12.6, 12.6, 12.6, 12.5], "HSE06-D3(BJ)": [12.6, 12.6, 12.6, 12.6], "ωB97M-V": [12.7, 12.7, 12.6, 12.6], "spread": [0.3, 0.2, 0.2, 0.2]}}, "log10_share_of_sites_taken_if_it_did_not_react": {"r²SCAN+rVV10": [-7.6, -7.6, -7.6, -7.6], "rev-vdW-DF2": [-7.6, -7.6, -7.6, -7.5], "optB88-vdW": [-7.3, -7.4, -7.4, -7.4], "HSE06-D3(BJ)": [-7.4, -7.4, -7.4, -7.4], "ωB97M-V": [-7.4, -7.5, -7.5, -7.5], "spread": [0.3, 0.2, 0.2, 0.2]}}, "reactions": [{"equation": "Mo(C₆H₆)(C₆H₆·H)* + H₂ → Mo(C₆H₆·H)(H₂)* + C₆H₆, with the co-reactant's H–H bond parted", "vibrations": "calculated", "over_its_transition_state_from_the_bound_molecule": {"log10_prefactor_per_second_at_250_C": 11.2, "arrhenius_activation_energy_eV_at_250_C": {"r²SCAN+rVV10": 0.78, "optB88-vdW": 0.78, "HSE06-D3(BJ)": 0.84, "ωB97M-V": 0.92}, "log10_rate_constant_per_second": {"r²SCAN+rVV10": [1.9, 3.7, 4.9, 5.7], "rev-vdW-DF2": [1.6, 3.5, 4.7], "optB88-vdW": [1.9, 3.7, 4.9, 5.7], "HSE06-D3(BJ)": [1.2, 3.1, 4.4, 5.3], "ωB97M-V": [2.3, 3.7, 4.7]}}, "log10_chance_that_a_colliding_molecule_reacts_before_it_leaves": {"r²SCAN+rVV10": [-11.0, -9.2, -7.9, -7.0], "rev-vdW-DF2": [-11.2, -9.3, -8.0, -7.1], "optB88-vdW": [-10.7, -8.9, -7.7, -6.8], "HSE06-D3(BJ)": [-11.4, -9.5, -8.2, -7.2], "ωB97M-V": [-12.5, -10.4, -8.9, -7.8], "spread": [1.8, 1.5, 1.2, 1.0]}, "log10_rate_per_site_per_second_if_it_were_the_only_reaction": {"r²SCAN+rVV10": [-5.8, -4.0, -2.7, -1.8], "rev-vdW-DF2": [-5.9, -4.1, -2.9, -1.9], "optB88-vdW": [-5.4, -3.7, -2.5, -1.6], "HSE06-D3(BJ)": [-6.2, -3.0], "ωB97M-V": [-7.2, -5.2, -3.7, -2.7]}}, {"equation": "Mo(C₆H₆)(C₆H₆·H)* + H₂ → MoH(C₆H₆)* + C₆H₆·H₂", "vibrations": "calculated and estimated", "over_its_transition_state_from_the_bound_molecule": {"log10_prefactor_per_second_at_250_C": 10.0, "log10_rate_constant_per_second": {"rev-vdW-DF2": [0.0, 1.9, 3.2, 4.1], "optB88-vdW": [-1.1, 1.1, 2.5, 3.5], "HSE06-D3(BJ)": [-0.1, 1.8, 3.1, 4.1], "ωB97M-V": [-3.7, -1.1, 0.7, 2.0]}}, "log10_rate_per_site_per_second_if_it_were_the_only_reaction": {"rev-vdW-DF2": [-7.6, -5.7, -4.4], "optB88-vdW": [-8.4, -6.3, -4.9, -3.9], "ωB97M-V": [-11.1, -8.5, -6.8, -5.5]}}]}, "notes_on_the_results": {"doubts": ["The fragment is taken as given. By r²SCAN+rVV10 at 250 °C and 10 Pa it forms at 10^-7.2 s⁻¹ for each site, and falls back at 10^2.9 s⁻¹."]}, "run_times": ["r²SCAN+rVV10 relaxation, with the learned potential PET-MAD choosing the steps, 16 runs (122 to 136 atoms): 67 to 788 s each on 16 vCPUs (AMD EPYC, Intel Xeon).", "r²SCAN+rVV10 single point, with a search for lower electronic states, 30 runs (122 to 136 atoms): 105 to 776 s each on 16 vCPUs (AMD EPYC, Intel Xeon).", "r²SCAN+rVV10 relaxation of a molecule in the DFT code, with the learned potential PET-MAD choosing the steps, 4 runs (2 to 14 atoms): 13 to 41 s each on 8 vCPUs (AMD EPYC).", "r²SCAN+rVV10 single point of a molecule in the DFT code, with a search for lower electronic states, 4 runs (2 to 14 atoms): 18 to 109 s each on 8 vCPUs (AMD EPYC, Intel Xeon).", "search for the step's paths with the learned potential PET-MAD and D3(BJ), 3 runs (136 atoms): 4,362 to 11,713 s each on 16 vCPUs (AMD EPYC, Intel Xeon).", "first guesses at the step's saddles with the learned potential PET-MAD and D3(BJ), 3 runs (136 atoms): 421 to 461 s each on 16 vCPUs (AMD EPYC, Intel Xeon).", "searches for saddles and their ends with a learned potential, and not DFT, 9 runs (136 atoms): 18 to 383 s each on one shared H100.", "turning groups about their bonds, with no energies, 3 runs: 4 to 8 s each on 4 vCPUs (Intel Xeon).", "checks of the proposed structures with the learned potential PET-MAD and D3(BJ), 3 runs (136 atoms): 557 to 807 s each on 8 vCPUs (Intel Xeon).", "r²SCAN+rVV10 search for saddles and their ends in the DFT code, with the learned potential PET-MAD choosing the steps, 2 runs (136 atoms): 2,383 to 3,747 s each on 32 vCPUs (AMD EPYC).", "r²SCAN+rVV10 search for saddles and their ends in the DFT code, with the learned potential PET-MAD choosing the steps, 4 runs (136 atoms): 1,659 to 6,358 s each on 16 vCPUs (AMD EPYC, Intel Xeon).", "anneals by molecular dynamics, and relaxations with a learned potential, and not DFT, 3 runs (122 to 124 atoms): 27 to 56 s each on one shared H100.", "rev-vdW-DF2 single point of a molecule in the DFT code, with a search for lower electronic states, 4 runs (2 to 14 atoms): 10 to 57 s each on 8 vCPUs (AMD EPYC, Intel Xeon).", "optB88-vdW single point of a molecule in the DFT code, with a search for lower electronic states, 4 runs (2 to 14 atoms): 10 to 56 s each on 8 vCPUs (AMD EPYC, Intel Xeon).", "HSE06-D3(BJ) single point of a molecule in the DFT code, with a search for lower electronic states, 4 runs (2 to 14 atoms): 9 to 75 s each on 8 vCPUs (AMD EPYC, Intel Xeon).", "ωB97M-V single point of a molecule in the DFT code, with a search for lower electronic states, 4 runs (2 to 14 atoms): 25 to 255 s each on 8 vCPUs (AMD EPYC, Intel Xeon).", "rev-vdW-DF2 single point, with a search for lower electronic states, 3 runs (122 to 134 atoms): 54 to 106 s each on 16 vCPUs (AMD EPYC, Intel Xeon).", "optB88-vdW single point, with a search for lower electronic states, 3 runs (122 to 134 atoms): 78 to 187 s each on 16 vCPUs (Intel Xeon).", "HSE06-D3(BJ) single point, with a search for lower electronic states, 3 runs (122 to 134 atoms): 205 to 654 s each on 16 vCPUs (AMD EPYC, Intel Xeon).", "ωB97M-V single point, with a search for lower electronic states, 3 runs (122 to 134 atoms): 1,207 to 2,559 s each on 16 vCPUs (Intel Xeon).", "rev-vdW-DF2 single points on 4 structures in the DFT code, with a search for lower electronic states (136 atoms): 293 s on 16 vCPUs (AMD EPYC).", "optB88-vdW single points on 4 structures in the DFT code, with a search for lower electronic states (136 atoms): 427 s on 16 vCPUs (Intel Xeon).", "HSE06-D3(BJ) single points on 4 structures in the DFT code, with a search for lower electronic states (136 atoms): 906 s on 16 vCPUs (AMD EPYC).", "ωB97M-V single points on 4 structures in the DFT code, with a search for lower electronic states (136 atoms): 4,485 s on 16 vCPUs (AMD EPYC).", "rev-vdW-DF2 single points on 3 structures in the DFT code, with a search for lower electronic states (136 atoms): 367 s on 16 vCPUs (AMD EPYC).", "optB88-vdW single points on 3 structures in the DFT code, with a search for lower electronic states (136 atoms): 217 s on 16 vCPUs (Intel Xeon).", "HSE06-D3(BJ) single points on 3 structures in the DFT code, with a search for lower electronic states (136 atoms): 1,344 s on 16 vCPUs (Intel Xeon).", "ωB97M-V single points on 3 structures in the DFT code, with a search for lower electronic states (136 atoms): 2,770 s on 16 vCPUs (Intel Xeon).", "rev-vdW-DF2 single points on 5 structures in the DFT code, with a search for lower electronic states (136 atoms): 221 s on 16 vCPUs (AMD EPYC).", "optB88-vdW single points on 5 structures in the DFT code, with a search for lower electronic states (136 atoms): 363 s on 16 vCPUs (AMD EPYC).", "HSE06-D3(BJ) single points on 5 structures in the DFT code, with a search for lower electronic states (136 atoms): 2,795 s on 16 vCPUs (AMD EPYC).", "ωB97M-V single points on 5 structures in the DFT code, with a search for lower electronic states (136 atoms): 5,245 s on 16 vCPUs (AMD EPYC).", "r²SCAN+rVV10 force constants by finite differences in the DFT code, 7 runs (124 to 136 atoms): 382 to 2,179 s each on 16 vCPUs (AMD EPYC, Intel Xeon).", "r²SCAN+rVV10 force constants by finite differences in the DFT code, 2 runs (2 to 12 atoms): 25 to 622 s each on 8 vCPUs (AMD EPYC, Intel Xeon)."]}